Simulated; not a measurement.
{"formula": "Ru2GeSb", "space_group": "Pmc2_1", "property": "optical response and colour of a metal", "method": {"name": "r²SCAN", "program": "dft", "known_error": "In our tests on 21 metals, its reflectance near 633 nm missed the measured one by 4 percentage points in the median, but by 19 to 28 in copper, TiN and AuAl₂, and in an earlier test by 38 in VN."}, "notes": ["The spectrum is that of independent particles, without local fields or spin–orbit coupling. The free electrons' damping isn't calculated, but taken as 0.1 eV. The transitions between bands are smeared by 0.1 eV, and their lifetimes, which would smooth peaks and dips, are left out.", "A reflectance is a flat surface's at normal incidence, and the colour is that of its mirror reflection in daylight. They and ε are means over polarisations. The film is free-standing and has that mean ε, and the sunlight is AM1.5G. The sphere is far smaller than the wavelength, and a value for a range is a mean over photon energy.", "The lowest plasmon is taken as the first energy at which ε₁ rises through zero with an ε₂ under 2, or under 5 if that zero is sharp. The strongest peak of energy loss can lie far higher. Over 8 eV ε₁ often grazes zero, so the plasmon can be many eV wide, and another zero could have counted. Its energy hasn't been tested against measurement."], "values": {"unscreened_plasma_energy_of_free_electrons_eV": 2.31, "least_unscreened_plasma_energy_over_polarisations_eV": 1.42, "polarisation_of_plasmon_and_onset": "along a", "lowest_plasmon_eV": 20.02, "interband_onset_eV": 0.37, "reflectance_percent": {"450 nm": 46, "550 nm": 49, "633 nm": 47, "650 nm": 47}, "permittivity_at_633_nm": {"ε1": 16, "ε2": 18}, "interband_ε2": {"0.5 eV": 6.4, "0.75 eV": 12, "1 eV": 21, "1.25 eV": 16, "1.5 eV": 13, "2 eV": 18, "3 eV": 14, "5 eV": 14}, "colour_CIELAB": {"L*": 75, "a*": -2, "b*": 2, "C*": 3}, "sunlight_absorbed_by_an_opaque_piece_percent": 53, "daylight_through_a_10_nm_film_percent": 22, "width_of_hyperbolic_range_eV": 0.12, "absorption_of_a_small_sphere_in_water_um2_per_um3": {"400 to 700 nm": 9.9, "700 to 1350 nm": 3.6}, "mean_interband_ε2_from_800_to_2500_nm": 15}, "structure": {"cell": {"a": 3.206, "b": 6.796, "c": 6.095}, "sites": [["Ru", "2a", 0, 0.0682, 0], ["Ru", "2b", 0.5, 0.4664, 0.0139], ["Ge", "2a", 0, 0.324, 0.7252], ["Sb", "2b", 0.5, 0.1889, 0.3207]], "relaxed_in": "r²SCAN", "starting_structure": "a calculated one from the Open Quantum Materials Database"}, "ground_state": {"method": "r²SCAN", "program": "dft", "energy_above_hull_meV_per_atom": 86, "magnetic_order": "none"}, "notes_on_the_results": {"notes": ["The free electrons' plasma energy is 2.31 eV (3.3 along a, 1.4 along b and 1.7 along c). The plasmon is given for light polarised along a, where the crystal conducts best. That polarisation's ε₁ first rises through zero at 0.58 eV, but with an ε₂ of 9.4 that is too damped to count as a plasmon. The lowest zero that is sharp, or has little loss, is the plasmon at 20.02 eV.", "Up to 8 eV, the mean ε₂ of the transitions between bands has local peaks of 20 at 1.0 eV and 20 at 2.2 eV. For light polarised along a, the ε₂ of the transitions between bands first reaches 1 at 0.37 eV. A clear window, in which it stays under 1 just above the plasmon, is looked for only where the plasmon lies under 5 eV.", "At 633 nm, by axis, ε is 10 + 14i along a, 19 + 25i along b and 18 + 14i along c. Depending on the polarisation, it reflects 42% along a, 53% along b and 45% along c, a contrast of 11 points.", "The absorption of a small sphere of it in water has no strong, clear peak between 0.5 and 5 eV, but rises to 30 μm² per μm³ by 5 eV. The sphere's plasmon needs ε₁ near −3.5 and a small ε₂.", "From 0.38 eV to 0.50 eV the crystal is hyperbolic: ε₁ is negative for one polarisation and positive for another, and in both larger in size than ε₂. The loss matters least at 0.41 eV, where ε is −32 + 16i along a, 19 + 26i along b and 10 + 5.3i along c. Its lower end is set by the positive ε₁, and just beyond it ε is 6.2 + 6.4i along c. Its upper end is set by the negative ε₁, and just beyond it ε is −9.9 + 11i along a."]}, "run_times": {"this_property": ["r²SCAN single point with independent-particle optics (8 atoms, 480 k-points, 240-point k-mesh for the optics, 122 bands, k·p interpolation between the k-points): 2.5 min on 4 vCPUs (Intel Xeon)."]}}